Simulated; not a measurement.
{"formula": "YFe2SiB", "space_group": "I4mm", "property": "magnetocrystalline anisotropy and orbital moments", "method": {"name": "r²SCAN with spin–orbit coupling, in the projected form, by second variation, summed by tetrahedra, without the spins' canting", "program": "dft", "known_error": "On 20 ferromagnetic metals in our tests, given their measured structures and orders, it had the measured easy direction for 16 and the anisotropy constant within a factor of two for 10, but another order can reverse its sign. r²SCAN has no unique form for spins that can tilt. On 60 random magnets with small cells, in the DFT code but with smearing, older PAW data and coarser k-meshes, the spin–orbit part in its multicollinear form, which we trust less, differed from the projected form's by a median of 21%, and had the other sign for 6."}, "notes": ["These values belong to the calculated collinear order, which may well not be the real one, and another order would have others.", "The anisotropy is for 0 K, and includes the dipolar energy. We haven't tested the orbital moments against measurements.", "The remaining notes are on the crystal's structure and ground state.", "r²SCAN puts the magnetic metals Cr, Fe and Co too low in energy beside many of their compounds, so one that has been made can seem unstable, most of all where that element is among its competing phases.", "r²SCAN can give a metal moments that are too large, or that the real one lacks, and can choose the wrong order."], "structure": {"cell": {"a": 3.643, "c": 10.031}, "sites": [["Y", "2a", 0, 0, 0], ["Fe", "4b", 0, 0.5, 0.2321], ["Si", "2a", 0, 0, 0.3796], ["B", "2a", 0, 0, 0.6065]], "relaxed_in": "r²SCAN", "starting_structure": "a calculated one from the Open Quantum Materials Database"}, "values": {"anisotropy_constant_MJ_per_m3": 1.6, "anisotropy_energy_meV_per_magnetic_atom": 0.33, "easy_axis": "c", "direction_is_clear_of_the_k_point_error": true, "orbital_moments_μB": {"spins along c": {"Fe": 0.048, "Si": -0.002, "B": -0.003}, "spins along a": {"Fe": 0.05, "Si": -0.001, "B": -0.001}}}, "ground_state": {"method": "r²SCAN", "program": "dft", "energy_above_hull_meV_per_atom": 98, "magnetic_order": "antiferromagnetic"}, "notes_on_the_results": {"notes": ["In the calculated order, spins are parallel out to 3.64 Å, and opposed in all of the Fe–Fe pairs at 5.02 Å and in none at 5.15 Å. The real crystal's pattern can be another.", "Spin–orbit coupling is added to the collinear state by second variation. In r²SCAN the spin moments within atomic spheres are Y ±0.04, Fe ±1.99, Si ±0.06, B ±0.15 μB.", "The easy axis is c. Spins at right angles to it, along a, cost 0.333 meV per magnetic atom more, so K = 1.60 MJ/m³, to within about 0.01 from the k-points and how they are summed.", "In meV per magnetic atom, the energy along a less that along c is made of +0.41 from spin–orbit coupling in second variation with smearing, +0.00 from removing the smearing and −0.08 from the dipolar fields between the atoms (without a sample's shape). Half the change in each element's spin–orbit energy is Y +0.03, Fe +0.38, Si +0.00, B +0.00. That splits what two elements cause together equally between them, and would add up to the first part if second order were exact.", "Orbital moments are means over a site's atoms, projected on orthogonalised (Löwdin) atomic orbitals, in second variation, and positive where parallel to the atom's spin.", "The dipolar part is summed over the spin density of the run without spin–orbit coupling. It leaves out each atom's field on itself, taking an atom to be all the points that lie nearest to it.", "In its projected form, r²SCAN sees the spin density only along the direction that is being tested, so a tilt of the spins away from that direction has no exchange field. Symmetry lets the spins cant when they lie along some of these directions. The projected form leaves out the energy of that canting, which can exceed the whole anisotropy, and reverse its sign.", "The finest k-mesh has 2,304 points. The directions' energies are summed on it by tetrahedra, which have no smearing but converge more slowly with the k-mesh. The density, the spin and orbital moments and the elements' shares have a Gaussian smearing of 0.1 eV. The PAW data and the cutoff, of 561 eV, are the defaults of the DFT code."]}, "run_times": {"this_property": ["r²SCAN single point (10 atoms, 288 k-points, spin-polarised): 23 s on 4 vCPUs (Intel Xeon).", "NumPy and SciPy, dipolar sum over the spin density: 5 s on 4 vCPUs (Intel Xeon).", "r²SCAN single point with force-theorem magnetic anisotropy, continued from the converged state (10 atoms, 288 k-points, 2,304-point k-mesh for the non-self-consistent bands, spin-polarised): 6.1 min on 4 vCPUs (Intel Xeon).", "Together these used 26 vCPU-minutes."]}}